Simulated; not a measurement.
{"material": "amorphous SiO₂/largely crystalline HfO₂ with an oxide layer of 75% Eu and 25% Rb", "family": "dipole layers between amorphous silica and largely crystalline hafnia", "design": {"dopant": "Rb", "codopant": "Eu", "share": 75}, "added_cations_1e14_per_cm2": {"Eu": 5.44, "Rb": 1.81}, "method": "Learned potentials made this structure. NEP89 quenched the two films, and PET-MAD relaxed them, and then, with every mass set to 25 u, melted the middle of the stack at 5000 K, held it at 3200 K for 4.5 ps, cooled it to 1400 K in 9 ps and then to 100 K, and relaxed it. r²SCAN in VASP at 420 eV (PAW, Γ point, dipole correction) then relaxed it for up to 12 steps, towards 0.12 eV/Å. Atoms tagged 0 stayed where the potentials put them, and those tagged 2 moved as one body. A threshold shift is the vacuum step of a blank, which is the same stack with a layer of HfO₂, less this stack's. The learned potential is poor for open 4f shells, so it melted Y in place of Eu, and only the DFT relaxation tells the two apart. There Eu is trivalent, with its 4f electrons held in the core, so their levels are left out of the gap. Our DFT code has no PAW file of Eu, Gd or Yb with 4f in the core, so VASP calculated these cells. The undoped ones are our DFT code's.", "check_against_measurements": "This method missed its check: for six elements, differences between mean shifts were 0.32 V off, where 0.25 was allowed and predicting no change gives 0.44. That supports a large change's direction, and not its size. The other quantities are unchecked. No measured shift was compared for Eu. No measured shift was compared for Rb.", "limits": "There is no silicon channel, gate metal or fixed charge, and the layer was put at the interface by hand. The potentials have no explicit long-range electrostatics. PET-MAD's energies favour large dipoles more than r²SCAN's do, so it probably exaggerates differences between layers. The slab's free faces can set its gap. The melt's height is fixed by an assumed volume for each oxide, which the added thickness mostly repeats.", "note": "This is one small glass. Its step scatters from glass to glass by 0.6 to 1.2 V, depending on the layer, so only the mean of many is a prediction. A state's shares are of its weight inside VASP's PAW spheres, and another division would give other shares.", "zero_of_the_shifts": "The blank only adds HfO₂ to HfO₂, which should shift nothing, yet its vacuum step lies 0.26 ± 0.05 V from that of the stack with no layer, for an unknown cause. So the zero of these shifts is unsure by about that much, and those from the blank were mostly more negative than the measured ones.", "threshold_shift_of_all_cells_V": {"mean": -0.809, "standard_error": 0.083, "cells": 127, "mean_from_the_stack_with_no_layer": -0.547}, "r2SCAN": {"vacuum_step_hafnia_less_silica_eV": -1.766, "slab_gap_eV": 2.897, "highest_filled_state_shares": {"O": 0.95, "Si": 0.01, "Hf": 0.0, "Eu": 0.0, "Rb": 0.04}, "lowest_empty_state_shares": {"O": 0.14, "Si": 0.0, "Hf": 0.85, "Eu": 0.01, "Rb": 0.0}, "threshold_shift_V": 0.97, "largest_force_left_eV_per_angstrom": 0.081, "dopants": {"Eu": {"effective_coordination_number": 4.93, "oxygen_bond_angstrom": 2.29, "share_of_its_oxygens_on_Si": 0.33, "share_of_its_oxygens_on_Hf": 0.62}, "Rb": {"effective_coordination_number": 6.74, "oxygen_bond_angstrom": 2.91, "share_of_its_oxygens_on_Si": 1.0, "share_of_its_oxygens_on_Hf": 0.0}}, "Si_O_Si_bridges": 43, "oxygens_on_one_Si": 10, "O_O_bonds": 0}, "structure_from_the_learned_potentials": {"cell_angstrom": [10.5, 10.5, 29.0], "elements": "O Si O O Si O O O Si O O O Si Si O O Si O O Si Si Si O O O O O O O Si Si O O Si O Si Si O Si O O O O O O O Si O O Si O Si O Si O Si O O O Si O O O Si O O Si Si O O O O O O Hf O O Hf O Hf O Hf O O Hf O O O O O O Hf O O Hf Hf O O Hf O Hf O O O O O O Hf Hf Hf O Hf O Hf Hf O Hf O O O O Hf O O O Hf Hf O O Hf O O O Hf O O Hf O O O Hf O O O Eu O Eu O O Eu O Eu O O O O Rb O Eu Eu Rb O", "tags": "111010011110011110000000011011011100110100001000111110100110100100001011222122221211212122112121111122112111112221121122112212211222121112221221111111111111111111", "positions_angstrom": [[2.436, 8.357, 13.682], [9.303, 9.607, 12.302], [5.969, 6.144, 9.038], [5.727, 4.44, 7.275], [6.087, 8.115, 10.984], [9.86, 3.636, 5.876], [4.069, 10.345, 7.614], [7.47, 7.711, 10.224], [1.696, 9.788, 13.379], [6.824, 3.793, 9.599], [6.836, 7.583, 15.048], [3.89, 1.062, 5.272], [5.192, 7.603, 6.06], [5.984, 0.785, 10.828], [1.138, 4.476, 9.87], [3.265, 5.756, 9.099], [1.62, 5.987, 9.268], [2.062, 2.992, 5.624], [9.553, 6.292, 6.034], [6.739, 4.906, 8.433], [4.602, 10.347, 6.069], [10.162, 10.208, 6.502], [0.714, 2.523, 7.812], [4.682, 3.587, 5.188], [3.867, 2.398, 7.53], [8.433, 8.398, 13.006], [2.749, 2.844, 11.329], [0.279, 1.008, 5.704], [8.849, 2.209, 9.047], [8.484, 8.659, 9.37], [3.622, 2.554, 5.911], [1.341, 7.064, 10.353], [4.794, 1.314, 11.784], [7.375, 7.255, 13.554], [6.201, 0.14, 6.237], [4.479, 6.776, 8.903], [2.546, 7.744, 15.224], [0.557, 1.848, 10.281], [4.22, 1.172, 8.556], [3.164, 0.88, 9.762], [7.399, 4.626, 5.3], [4.439, 8.884, 5.362], [8.222, 4.952, 7.747], [5.248, 6.187, 5.265], [5.662, 1.172, 9.272], [1.017, 6.368, 7.741], [5.783, 4.693, 5.683], [9.318, 7.638, 8.369], [0.347, 9.293, 12.64], [1.205, 3.244, 10.936], [6.157, 9.72, 11.165], [3.236, 1.299, 11.341], [9.028, 0.469, 13.18], [8.778, 4.847, 6.2], [3.24, 6.292, 15.17], [7.301, 9.563, 6.739], [8.658, 9.953, 5.96], [2.468, 0.291, 12.345], [1.101, 7.741, 15.981], [10.303, 7.266, 7.125], [7.334, 1.588, 11.12], [10.142, 0.188, 8.056], [4.367, 7.405, 7.43], [7.961, 2.845, 10.258], [7.586, 9.566, 8.342], [0.325, 8.695, 6.471], [10.347, 1.604, 8.823], [0.586, 2.57, 6.196], [8.714, 3.632, 11.406], [6.732, 8.081, 6.337], [9.163, 9.515, 10.635], [4.68, 7.797, 10.198], [8.743, 9.621, 21.798], [5.244, 6.898, 21.997], [1.745, 8.372, 23.383], [6.862, 5.975, 20.197], [3.486, 1.976, 23.807], [10.491, 0.536, 22.277], [5.237, 4.368, 21.8], [10.491, 5.784, 22.284], [0.322, 3.054, 19.31], [5.246, 8.371, 23.388], [3.026, 3.038, 19.754], [3.408, 0.444, 20.222], [6.992, 0.534, 22.284], [3.525, 5.748, 20.206], [6.99, 1.974, 23.812], [5.494, 1.72, 18.87], [10.494, 9.667, 23.75], [1.742, 6.897, 21.995], [9.143, 8.754, 17.075], [8.75, 1.915, 19.592], [1.74, 1.648, 21.991], [1.39, 1.695, 17.352], [8.738, 3.12, 23.388], [1.8, 4.794, 19.52], [3.99, 8.364, 19.59], [9.681, 2.392, 15.506], [0.076, 3.411, 17.064], [6.085, 4.01, 15.998], [1.738, 3.12, 23.384], [6.997, 9.667, 23.76], [8.47, 6.348, 18.089], [5.078, 4.629, 18.554], [3.493, 7.228, 23.807], [3.505, 8.894, 15.911], [6.971, 0.162, 15.854], [5.118, 3.306, 19.934], [1.914, 8.586, 19.684], [2.742, 0.334, 16.48], [10.49, 1.973, 23.808], [3.492, 5.784, 22.282], [8.743, 6.898, 21.996], [5.214, 10.218, 19.482], [1.696, 1.458, 19.364], [8.741, 1.651, 21.995], [10.43, 7.116, 17.471], [1.676, 6.866, 18.653], [3.496, 9.67, 23.758], [10.495, 7.225, 23.811], [10.428, 0.673, 20.181], [8.577, 9.333, 18.98], [5.249, 9.618, 21.802], [5.242, 1.647, 21.998], [10.049, 5.288, 16.451], [8.745, 8.371, 23.385], [6.991, 5.783, 22.285], [10.41, 5.524, 20.125], [1.919, 4.41, 17.546], [3.491, 0.534, 22.281], [6.981, 4.416, 23.762], [1.748, 9.619, 21.797], [4.616, 10.374, 17.558], [5.238, 3.122, 23.386], [7.276, 3.254, 20.076], [1.91, 10.002, 18.348], [5.183, 6.696, 19.256], [8.732, 4.37, 21.804], [6.996, 7.224, 23.812], [1.738, 4.369, 21.801], [8.517, 4.987, 19.549], [10.484, 4.416, 23.758], [3.487, 4.419, 23.758], [6.573, 8.685, 18.773], [5.701, 8.766, 16.478], [3.822, 1.918, 16.004], [9.09, 0.144, 15.77], [7.275, 0.361, 20.132], [8.041, 5.807, 13.83], [7.64, 5.543, 16.051], [1.479, 0.042, 14.827], [4.057, 4.843, 16.549], [5.236, 6.73, 17.281], [6.142, 7.334, 12.426], [10.286, 8.373, 19.382], [0.605, 3.53, 12.405], [9.714, 6.138, 11.557], [8.751, 3.495, 18.089], [5.834, 1.84, 16.68], [9.379, 2.667, 13.208], [3.232, 6.026, 12.254], [8.789, 0.656, 18.035]]}, "structure_after_r2SCAN": {"cell_angstrom": [10.5, 10.5, 29.0], "elements": "O Si O O Si O O O Si O O O Si Si O O Si O O Si Si Si O O O O O O O Si Si O O Si O Si Si O Si O O O O O O O Si O O Si O Si O Si O Si O O O Si O O O Si O O Si Si O O O O O O Hf O O Hf O Hf O Hf O O Hf O O O O O O Hf O O Hf Hf O O Hf O Hf O O O O O O Hf Hf Hf O Hf O Hf Hf O Hf O O O O Hf O O O Hf Hf O O Hf O O O Hf O O Hf O O O Hf O O O Eu O Eu O O Eu O Eu O O O O Rb O Eu Eu Rb O", "tags": "111010011110011110000000011011011100110100001000111110100110100100001011222122221211212122112121111122112111112221121122112212211222121112221221111111111111111111", "positions_angstrom": [[2.35, 8.434, 13.402], [9.244, 9.66, 12.161], [5.965, 6.133, 9.067], [5.727, 4.44, 7.275], [6.072, 8.214, 10.926], [9.86, 3.636, 5.876], [4.069, 10.345, 7.614], [7.457, 7.749, 10.215], [1.621, 9.875, 13.175], [6.726, 3.731, 9.524], [6.949, 7.511, 14.886], [3.89, 1.062, 5.272], [5.192, 7.603, 6.06], [6.019, 0.892, 10.835], [1.114, 4.559, 9.898], [3.279, 5.74, 9.099], [1.638, 6.03, 9.253], [2.062, 2.992, 5.624], [9.553, 6.292, 6.034], [6.739, 4.906, 8.433], [4.602, 10.347, 6.069], [10.162, 10.208, 6.502], [0.714, 2.523, 7.812], [4.682, 3.587, 5.188], [3.867, 2.398, 7.53], [8.452, 8.391, 12.855], [2.712, 2.95, 11.314], [0.279, 1.008, 5.704], [8.814, 2.159, 8.949], [8.478, 8.654, 9.336], [3.622, 2.554, 5.911], [1.447, 7.178, 10.286], [4.818, 1.459, 11.764], [7.39, 7.227, 13.358], [6.201, 0.14, 6.237], [4.479, 6.776, 8.903], [2.423, 7.856, 14.95], [0.51, 1.9, 10.287], [4.22, 1.172, 8.556], [3.163, 0.964, 9.758], [7.399, 4.626, 5.3], [4.439, 8.884, 5.362], [8.222, 4.952, 7.747], [5.248, 6.187, 5.265], [5.672, 1.176, 9.27], [1.017, 6.368, 7.741], [5.783, 4.693, 5.683], [9.318, 7.638, 8.369], [0.305, 9.402, 12.397], [1.146, 3.307, 10.939], [6.179, 9.82, 11.174], [3.251, 1.428, 11.315], [8.942, 0.505, 13.031], [8.778, 4.847, 6.2], [3.109, 6.409, 14.867], [7.301, 9.563, 6.739], [8.658, 9.953, 5.96], [2.484, 0.398, 12.272], [0.957, 7.885, 15.66], [10.303, 7.266, 7.125], [7.362, 1.755, 11.138], [10.142, 0.188, 8.056], [4.367, 7.405, 7.43], [7.98, 2.92, 10.109], [7.586, 9.566, 8.342], [0.325, 8.695, 6.471], [10.347, 1.604, 8.823], [0.586, 2.57, 6.196], [8.816, 3.855, 11.065], [6.732, 8.081, 6.337], [9.114, 9.606, 10.52], [4.685, 7.884, 10.126], [8.649, 9.903, 21.38], [5.15, 7.18, 21.579], [1.651, 8.654, 22.965], [6.796, 6.214, 19.819], [3.392, 2.258, 23.388], [10.397, 0.818, 21.858], [5.143, 4.651, 21.382], [10.397, 6.067, 21.866], [0.231, 3.281, 18.934], [5.152, 8.653, 22.969], [2.938, 3.272, 19.391], [3.343, 0.718, 19.829], [6.898, 0.816, 21.866], [3.407, 6.006, 19.815], [6.896, 2.256, 23.394], [5.406, 1.905, 18.481], [10.4, 9.949, 23.332], [1.648, 7.18, 21.577], [9.063, 8.932, 16.841], [8.634, 2.131, 19.201], [1.646, 1.93, 21.573], [1.287, 1.865, 17.018], [8.644, 3.403, 22.97], [1.715, 5.014, 19.154], [3.887, 8.591, 19.25], [9.516, 2.626, 15.252], [0.022, 3.589, 16.749], [5.987, 4.068, 15.605], [1.644, 3.402, 22.966], [6.903, 9.95, 23.342], [8.407, 6.521, 17.759], [5.052, 4.822, 18.252], [3.399, 7.51, 23.388], [3.377, 9.022, 15.613], [6.937, 0.22, 15.438], [5.045, 3.46, 19.574], [1.821, 8.756, 19.348], [2.642, 0.449, 16.19], [10.396, 2.255, 23.39], [3.398, 6.067, 21.864], [8.649, 7.18, 21.578], [5.115, 10.408, 19.104], [1.616, 1.681, 19.013], [8.647, 1.933, 21.576], [10.319, 7.296, 17.193], [1.583, 7.07, 18.286], [3.402, 9.952, 23.34], [10.401, 7.507, 23.393], [10.319, 0.927, 19.789], [8.488, 9.543, 18.699], [5.155, 9.9, 21.384], [5.148, 1.929, 21.58], [10.052, 5.459, 16.171], [8.651, 8.654, 22.966], [6.897, 6.065, 21.867], [10.321, 5.763, 19.727], [1.857, 4.553, 17.221], [3.397, 0.816, 21.863], [6.887, 4.698, 23.343], [1.654, 9.901, 21.379], [4.526, 10.517, 17.2], [5.144, 3.404, 22.968], [7.172, 3.458, 19.732], [1.82, 10.198, 18.039], [5.084, 6.908, 18.913], [8.638, 4.652, 21.385], [6.902, 7.506, 23.394], [1.644, 4.651, 21.383], [8.426, 5.184, 19.211], [10.39, 4.698, 23.339], [3.393, 4.701, 23.34], [6.485, 8.871, 18.463], [5.652, 8.871, 16.088], [3.68, 2.017, 15.64], [9.127, 0.259, 15.466], [7.165, 0.597, 19.764], [7.996, 5.731, 13.506], [7.679, 5.464, 15.781], [1.308, 0.106, 14.617], [3.96, 4.918, 16.218], [5.026, 6.91, 16.98], [6.079, 7.416, 12.357], [10.208, 8.586, 19.1], [0.53, 3.543, 12.411], [10.187, 6.278, 11.928], [8.644, 3.713, 17.734], [5.774, 1.921, 16.253], [9.104, 2.8, 12.972], [3.416, 6.001, 12.111], [8.641, 0.846, 17.701]]}, "run_times": ["melt and quench of 2 cells with the learned potential PET-MAD, 64 runs (162 atoms): 2,958 to 5,435 s each on 4 vCPUs (AMD EPYC, Intel Xeon).", "r²SCAN relaxation in VASP, 127 runs (162 atoms): 1,085 to 6,194 s each on 16 vCPUs (AMD EPYC, Intel Xeon).", "HSE06 single point in VASP, 4 runs (162 atoms): 1,265 to 1,934 s each on 16 vCPUs (AMD EPYC, Intel Xeon)."]}